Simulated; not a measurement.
{"formula": "Na3Li3MgCl8", "space_group": "R-3m", "property": "refractive index and optical absorption", "method": {"name": "r²SCAN by independent particles, moved to HSE06's gap, without excitons, local fields, phonons or spin–orbit coupling", "program": "dft", "known_error": "In our tests on 54 crystals with direct gaps over 1.2 eV, it missed the refractive index measured below the gap by 3% on average, while Abbe numbers were about a quarter too high, and absorption near the edge was often only half the measured."}, "notes": ["The onsets rest on HSE06's gap, which is too narrow in such halides, and leave out excitons, which lower a real edge and so take back part of that error. In our tests on five, that gap lay from 1.5 eV under the measured edge of absorption to 0.3 above it.", "The remaining notes are on the crystal's structure and ground state.", "The gap of a halide in r²SCAN is typically 25 to 35% too narrow, by our tests."], "values": {"refractive_index_at_long_wavelengths": 1.64, "electronic_permittivity": 2.69, "refractive_index_at_589_nm": 1.66, "birefringence_at_long_wavelengths": 0.0, "birefringence_at_589_nm": 0.0, "abbe_number": 51, "onset_of_direct_absorption_at_1_per_μm_eV": 6.97, "onset_above_band_gap_eV": 0.02, "onset_of_direct_absorption_at_10_per_μm_eV": 7.61, "direct_absorption_at_589_nm_per_μm": 0, "efficiency_of_an_ideal_solar_cell_0.5_μm_thick_by_direct_absorption_percent": 0.0}, "structure": {"cell": {"a": 7.467, "c": 19.074}, "sites": [["Na", "9d", 0.5, 0, 0.5], ["Li", "9e", 0.5, 0, 0], ["Mg", "3a", 0, 0, 0], ["Cl", "6c", 0, 0, 0.2571], ["Cl", "18h", 0.1612, 0.8388, 0.0736]], "relaxed_in": "r²SCAN", "starting_structure": "a calculated one from the Alexandria database"}, "ground_state": {"method": "r²SCAN", "program": "dft", "energy_above_hull_meV_per_atom": 8, "magnetic_order": "none"}, "notes_on_the_results": {"notes": ["Every transition is moved up by 0.56 eV, which makes the least direct gap 6.95 eV, as in HSE06. That is also its band gap.", "The transition across r²SCAN's least direct gap, at Γ, is allowed: its Kane energy 2|p|²/m is 6.20 eV, as a mean over polarisations (9.3 across c and 0.00 along c). That is summed over the 2 transitions within about 0.03 eV of the lowest. Another strong transition lies only 0.12 eV higher, and isn't counted.", "Some polarisation reaches 1 per μm at 6.96 eV, and at 7.07 eV all of them do, a spread of 0.11 eV. By axis, it is first reached at 6.96 eV across c and 7.07 eV along c.", "Up to 14 eV, the mean ε₂, smoothed by 0.1 eV, has peaks of 5.7 at 10.4 eV and 5.9 at 11.9 eV."]}, "run_times": {"this_property": ["HSE06 single point with band energies (15 atoms, 16 k-points, bands at 2 k-points): 9 s on 16 vCPUs (AMD EPYC).", "r²SCAN single point with independent-particle optics (15 atoms, 4×4×4 k-mesh, 115 bands, k·p interpolation between the k-points): 60 s on 4 vCPUs (Intel Xeon).", "r²SCAN single point with independent-particle optics (15 atoms, 4×4×4 k-mesh, 1 k-point for the optics, 39 empty bands): 16 s on 4 vCPUs (Intel Xeon).", "Together these used 7.5 vCPU-minutes."]}}